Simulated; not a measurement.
{"formula": "Tl2B12H12", "space_group": "Fm-3", "property": "lattice thermal conductivity", "of": {"temperature_K": 300}, "method": {"name": "the phonons' Boltzmann equation with three-phonon, four-phonon and isotope scattering, and wave-like tunnelling between branches, on forces from r²SCAN", "program": "The DFT code, and phono3py 4.13, with our own scripts for the force constants, the four-phonon rates and the isotopes' scattering", "known_error": "In our test of r²SCAN near 300 K on 7 crystals with such strongly damped phonons, it was typically a factor of 1.4 from the measured value, and mostly too low. None of those was a metal or a magnet, or held hydrogen. Our first tests had four-phonon rates from the quartic constants alone. With this record's method, on r²SCAN's or r²SCAN+rVV10's forces from the DFT code, 68 crystals' conductivities near 300 K lay a median of 12% above their measured values, and missed them by a factor of 1.3 on average. Most of those have no molecular ion."}, "notes": ["The crystal is taken as perfectly ordered, and any mixing of its elements on one kind of site, as in a solid solution, would usually lower the conductivity, and greatly if their masses differ widely.", "The conductivity is a mean over directions, for the perfect lattice as it is at 0 K, whether or not that survives to this temperature.", "The force constants were fitted to the forces in 46 randomly displaced supercells, with Born charges found by perturbation theory with r²SCAN.", "The strongest bonds set the cubic forces' share, which says little of a loosely held atom.", "The carriers' medians are weighted by the heat that each mode carries, and that of the free path needn't be the product of the other two. These medians follow whichever modes still carry the heat, so more scattering can raise them.", "Branches are counted from the lowest at each wavevector.", "The phonons' mesh has 343 wavevectors, and a listed mode's share of the heat is that of all its equivalent wavevectors together. The modes nearest Γ also stand for the longer waves that the mesh misses, so their shares, and those of the lowest frequencies, depend on the mesh. The four-phonon rates are sampled at random, so the lifetime and share of a mode that is scattered mostly that way can be far off.", "Tunnelling between branches is in the conductivity, and is left out of the shares of the heat and of the medians.", "Hydrogen's zero-point motion is large, and its effect on the force constants is left out. In our test, r²SCAN gave LiH 1.5 times its measured conductivity, and NaH 3 times a pressed pellet's.", "Wavevectors q are in the reciprocal axes of the conventional cell.", "The vibrations are calculated without spin–orbit coupling, which can shift them with such heavy atoms.", "The remaining notes are on the crystal's structure and ground state.", "The gap in r²SCAN is typically 20 to 30% too narrow, by our tests.", "With spin–orbit coupling a gap in r²SCAN is usually too narrow, so it needn't be nearer the real one than the gap without."], "caution": "Some of these results are doubtful; see the notes after them.", "values": {"conductivity_W_per_m_K": 0.5, "isotopically_pure_conductivity_W_per_m_K": 0.51, "conductivity_in_100_nm_grains_W_per_m_K": 0.44, "frequency_below_which_heat_is_carried_in_100_nm_grains_cm-1": {"50%": 24, "90%": 66}, "percent_of_heat_by_the_lowest_three_branches_in_100_nm_grains": 72, "lattice_thermal_diffusivity_mm2_per_s": 0.37, "isochoric_heat_capacity_MJ_per_m3_K": 1.36, "heat_carriers": {"median_free_path_nm": 12, "median_speed_km_per_s": 1.3, "median_lifetime_ps": 10.0, "percent_of_heat_capacity_that_carries_half_the_heat": 0.87}, "frequency_below_which_heat_is_carried_cm-1": {"50%": 21, "90%": 49}, "percent_of_heat_by_frequency_cm-1": {"0 to 20": 36, "20 to 30": 35, "30 to 40": 14, "40 to 50": 7, "50 to 60": 1, "60 to 70": 1, "70 to 80": 1, "80 to 90": 1, "90 to 100": 2, "over 100": 4}, "percent_of_heat_by_branch": {"1": 23, "2": 24, "3": 29, "4": 1, "5": 0, "6": 14, "7 to 78": 9}, "modes_that_carry_the_most_heat": [{"branch": 3, "at": "q = (1/7, 1/7, 1/7)", "equivalent_wavevectors": 8, "frequency_cm-1": 21, "speed_km_per_s": 2.6, "lifetime_ps": 14, "percent_of_heat": 15.0}, {"branch": 3, "at": "q = (2/7, 0, 0)", "equivalent_wavevectors": 6, "frequency_cm-1": 24, "speed_km_per_s": 2.5, "lifetime_ps": 11, "percent_of_heat": 7.8}, {"branch": 1, "at": "q = (1/7, 1/7, 1/7)", "equivalent_wavevectors": 8, "frequency_cm-1": 10, "speed_km_per_s": 1.3, "lifetime_ps": 23, "percent_of_heat": 5.7}, {"branch": 2, "at": "q = (1/7, 1/7, 1/7)", "equivalent_wavevectors": 8, "frequency_cm-1": 10, "speed_km_per_s": 1.3, "lifetime_ps": 23, "percent_of_heat": 5.7}, {"branch": 6, "at": "q = (3/7, 1/7, 1/7)", "equivalent_wavevectors": 24, "frequency_cm-1": 37, "speed_km_per_s": 1.9, "lifetime_ps": 4.4, "percent_of_heat": 5.2}, {"branch": 2, "at": "q = (3/7, 1/7, 1/7)", "equivalent_wavevectors": 24, "frequency_cm-1": 19, "speed_km_per_s": 1.2, "lifetime_ps": 8.9, "percent_of_heat": 4.7}, {"branch": 1, "at": "q = (3/7, 1/7, 1/7)", "equivalent_wavevectors": 24, "frequency_cm-1": 18, "speed_km_per_s": 1.1, "lifetime_ps": 10, "percent_of_heat": 4.5}, {"branch": 3, "at": "q = (2/7, 2/7, 0)", "equivalent_wavevectors": 12, "frequency_cm-1": 32, "speed_km_per_s": 2.1, "lifetime_ps": 5.3, "percent_of_heat": 4.2}], "heat_capacity_weighted_anharmonic_linewidth_percent_of_frequency": 4.6, "cubic_forces_at_classical_thermal_displacements_percent_of_harmonic": 16, "four_phonon_percent_of_heat_carrying_phonons_scattering": 17, "tunnelling_percent_of_conductivity": 24}, "structure": {"cell": {"a": 10.707}, "sites": [["Tl", "8c", 0.25, 0.25, 0.25], ["B", "48h", 0, 0.0825, 0.1344], ["H", "48h", 0, 0.1399, 0.2306]], "relaxed_in": "r²SCAN", "starting_structure": "a calculated one from the Materials Project"}, "ground_state": {"method": "r²SCAN", "program": "dft", "energy_above_hull_meV_per_atom": 0, "magnetic_order": "none"}, "notes_on_the_results": {"notes": ["The isotopes' scattering is by Tamura's formula, with each atom's density of modes from our own sum over 12,820 wavevectors, in place of phono3py's widths.", "The four-phonon rates are our own sum of the golden rule. Beside the quartic constants, their amplitude has the cubic ones in second order, which cancel much of the quartic term where stiff bonds swing.", "Resonances, which the three-phonon rates already count, are subtracted from the four-phonon ones, and a rate that then falls below zero is set to zero.", "The tunnelling is calculated without the isotopes' widths, since Tamura's formula overstates those in this crystal's very narrow bands.", "The conductivity may not be converged, since the mesh of phonons has only 343 wavevectors.", "The conductivity would be 20% higher without four-phonon scattering, and 3% lower in the relaxation-time approximation.", "Our own correction for the longest sound waves, which phono3py's mesh samples poorly, gives 15% of the conductivity.", "The grains' walls are taken to scatter every phonon. The conductivity in grains includes 0.12 W/(m K) of tunnelling, which was calculated again with the walls' scattering added to the modes' widths.", "Tunnelling isn't calculated again for the mean values without four-phonon scattering and with one isotope of each element, but is held at 0.12 W/(m K).", "By the fitted force constants, the lowest optical mode at Γ is 37 cm⁻¹, with 100% of its kinetic energy on Tl; and the lowest mode of the waves that double the cell, at X, is 27 cm⁻¹, moving the atoms mostly across the wavevector, with 98% of its kinetic energy on Tl. Under 40 cm⁻¹ the fit can be off by tens of cm⁻¹, and can hide a weak instability. A mode can be low because its atoms are heavy, so these shares needn't show which atom is held most loosely.", "At 300 K its phonons are strongly damped. Heat then also shifts their frequencies, which is left out, and can change the value by a third or more.", "A separate calculation of its harmonic spectrum, by frozen waves, found no imaginary mode at its own wavevectors."]}, "run_times": {"this_property": ["Drawing of randomly displaced supercells: 2 s on 4 vCPUs (Intel Xeon).", "r²SCAN single point, 50 runs: from 9 s (78 atoms, 9 k-points) to 18 s (130 atoms, 12 k-points) on 16 vCPUs (AMD EPYC), summing to 10 min.", "r²SCAN DFPT permittivity and Born charges with their ground state (26 atoms, 3×3×3 k-mesh, further k-points of its own for the field's response): 9 s on 16 vCPUs (AMD EPYC).", "phono3py and our own script, phonon Boltzmann transport with three-phonon scattering and randomly sampled four-phonon processes, after a fit of force constants to given forces (26 atoms, 343 three-phonon q-points): 26 min on 16 vCPUs (Intel Xeon).", "Together these used 9.7 vCPU-hours."]}}